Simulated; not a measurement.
{"title": "Diffusion of Sn through CsCl-type RuSi, by Si vacancies", "series": ["Guests in CsCl-type RuSi, on the Si site", "Sn in silicides, on a non-metal's site"], "method": "Plane-wave PAW DFT in our DFT code, in a neutral periodic cell of the ideal crystal, of fixed size, at 0 K, with no zero-point energy or spin–orbit coupling. The learned potential PET-OMat-S 1.0 proposed starting structures, and gives none of the values. r²SCAN relaxed them with quicker settings: a 2×2×2 k-mesh, a smearing of 0.2 eV, coarser grids, larger cores for a host's late metals, and plane waves that fade out around 390 eV. r²SCAN's energies are single points at those structures, on a 6×6×6 mesh (interpolated from a coarser one) with that cutoff at 450 eV and a search for lower electronic and magnetic states, and are extrapolated from a smearing of 0.1 eV to none. PBEsol, RPBE and optB86b-vdW gave single points on the coarse mesh, with spin only where r²SCAN has moments and with those structures stretched to each one's own lattice, and take r²SCAN's correction for the mesh.", "search": "The potential found 7 forms and tried 49 paths between them. r²SCAN then made 8 relaxations, screened the saddles that could matter by single points, and made 2 climbing-image elastic bands, from bent starts. No saddle's vibrations were calculated. The search allows one vacancy, within 5.3 Å of the guest, and at most one host atom on a wrong site, so it leaves out clusters of vacancies. This is diffusion through the perfect lattice, while in a real film grain boundaries are often much faster.", "definitions": "The migration barrier is the highest saddle of the lowest path found on which the guest can travel without end, over the defect's lowest form. The pair has to travel as a whole, so the vacancy must also get round the guest, or leave it and come back. A binding energy is positive where the two attract. The activation energies are the highest saddle over the lone guest on its site, with and without the cost of making the vacancy, and hold at low temperature while few guests are paired. But where a vacancy costs less than the binding energy, most guests on these sites are paired in equilibrium, so the one with equilibrium vacancies counts from the pair, and equals the migration barrier. Clusters aren't allowed for. A guest that prefers another sort of site has to pay that difference too. A removed host atom goes to a reservoir at either of two limits. Each is where the host meets that pure element (hexagonal close-packed Ru; diamond-cubic Si) or, if that comes first, where the other element's vacancies cost nothing. Each method has its own limits, which are named as in r²SCAN. These are outer bounds, which ignore antisites, the host's other compounds and any that the guest would form. A relaxation volume is by how much the defect would swell a free crystal, and directions are on the conventional cell's three axes.", "known_errors": "Against measurements, the main method's activation energies with equilibrium vacancies, taken at a pure element's chemical potential or midway between the two and not at these records' narrower limits, were 51% off on average (2.25 eV, and at worst 101% too high, for Mo in MoSi₂) for 10 cases in TiC, ZrC, NbC, NiAl, MoSi₂, TiSi₂, CoSi₂ and TiN, and 9 were too high. That misses our mark for the values. The other functionals erred alike. The cell's size and the search's limits explain a part. The rest, which wasn't tested, is probably that real samples are off stoichiometry, and diffuse by clusters of defects or along boundaries. So diffusion in a real film may be many decades faster. The barrier wasn't checked apart from the other terms. In tests, a final mesh 1.6 times as dense moved 9 barriers by 0.01 eV on average (0.4% of their size, and 0.03 eV at most), and 21 vacancies' formation energies by 0.03 eV on average (1.4% of their size, and 0.13 eV at most). Cells of twice the size moved 14 barriers by 0.09 eV on average (3.0% of their size, and 0.39 eV at most), and 12 vacancies' formation energies by 0.07 eV on average (2.3% of their size, and 0.29 eV at most). VASP in our DFT code's place moved 7 barriers by 0.01 eV on average (0.3% of their size, and 0.02 eV at most), and 4 vacancies' formation energies by 0.01 eV on average (0.3% of their size, and 0.02 eV at most). The search can miss a lower path or form. Of 53 routes that a test searched again, twice as hard and with other potentials, 4 ended with a saddle or a resting form over 0.1 eV lower, and 2 with one that much higher, by up to 23% of the barrier. Binding energies are less sure in proportion. The denser mesh moved 7 of them by 0.03 eV on average (9% of their size, and 0.06 eV at most), and the larger cells moved 10 by 0.04 eV (10%, and 0.14 eV at most).", "host": {"name": "CsCl-type RuSi", "structure": "CsCl type", "space_group": "Pm-3m (221)", "r²SCAN lattice constants, Å": [2.914, 2.914, 2.914], "r²SCAN bulk modulus, GPa": 279, "supercell": "108 sites, at least 12.36 Å from their images", "formation energy, eV per atom": {"r²SCAN": -0.65, "PBEsol": -0.71, "RPBE": -0.6, "optB86b-vdW": -0.59}, "r²SCAN mean Bader charges, e": {"Ru": -0.78, "Si": 0.78}, "r²SCAN chemical potentials, in eV from the pure elements'": {"Si-rich": {"Ru": -1.3, "Si": 0.0}}}, "values": {"migration barrier, eV": {"r²SCAN": 2.71, "PBEsol": 2.58, "RPBE": 2.34, "optB86b-vdW": 2.39}, "vacancy's formation energy, eV": {"against pure Si": {"PBEsol": 0.92, "RPBE": 0.47, "optB86b-vdW": 0.6}, "Ru-rich (where Si vacancies cost nothing)": {"r²SCAN": 0.0, "PBEsol": 0.0, "RPBE": 0.0, "optB86b-vdW": 0.0}, "Si-rich": {"PBEsol": 0.92, "RPBE": 0.47, "optB86b-vdW": 0.6}}, "activation energy with equilibrium vacancies, eV": {"Ru-rich (where Si vacancies cost nothing)": {"r²SCAN": 2.71, "PBEsol": 2.58, "RPBE": 2.34, "optB86b-vdW": 2.39}, "Si-rich": {"r²SCAN": 2.71, "PBEsol": 3.15, "RPBE": 2.46, "optB86b-vdW": 2.64}}, "binding energy of the lowest pair, eV": {"r²SCAN": 0.34, "PBEsol": 0.35, "RPBE": 0.35, "optB86b-vdW": 0.35}, "activation energy at a fixed concentration of vacancies, eV": {"r²SCAN": 2.38, "PBEsol": 2.23, "RPBE": 1.99, "optB86b-vdW": 2.04}, "r²SCAN binding energy of a pair 5.05 Å apart, partly with the quicker settings, eV": 0.02, "the path's highest hop that moves the guest": {"in which": "the guest moves 2.68 Å", "its top over the lowest pair, eV": {"r²SCAN": 2.71, "PBEsol": 2.58, "RPBE": 2.34, "optB86b-vdW": 2.39}}, "directions": "That barrier is for travel in all three dimensions."}, "rates": {"about": "Each is log₁₀ of a rate in s⁻¹, as ν exp(−E/kT) with that functional's energy. ν is 3.9 THz, the frequency in a sine-shaped well of the limiting hop's r²SCAN height, length and mass. That leaves out the entropy and the number of equivalent hops, which can add two or more decades, and an error of 0.1 eV is 0.75 decades at 400 °C.", "one pair's passages over the highest saddle": {"100 °C": {"r²SCAN": -24.1, "PBEsol": -22.3, "RPBE": -19.1, "optB86b-vdW": -19.7}, "400 °C": {"r²SCAN": -7.7, "PBEsol": -6.8, "RPBE": -5.0, "optB86b-vdW": -5.3}, "800 °C": {"r²SCAN": -0.2, "PBEsol": 0.5, "RPBE": 1.6, "optB86b-vdW": 1.4}}}, "the lowest form, in r²SCAN": {"form": "The guest is on a site of Si, 0.12 Å from its centre. Empty site: Si (2.8 Å from the guest).", "guest's nearest atoms' distances, Å": {"Ru": [2.58, 2.58, 2.58, 2.58, 2.66, 2.66, 2.66, 2.66], "Si": [2.95, 2.95, 2.95, 2.95, 3.04]}, "guest's Bader charge, e": 0.79, "guest's Bader volume, Å³": 13.5, "guest's moment, μB": 0.0, "relaxation volume, Å³": 2.8, "atoms around the guest (x y z from it, Å)": "Ru 1.55 -1.36 1.55; Ru 1.55 -1.36 -1.56; Ru -1.55 -1.36 1.55; Ru -1.55 -1.36 -1.55; Ru 1.49 1.62 1.49; Ru -1.49 1.62 -1.49; Ru 1.49 1.62 -1.49; Ru -1.49 1.62 1.49; Si 0.00 0.10 2.95; Si 2.95 0.10 0.00; Si -2.95 0.10 0.00; Si 0.00 0.10 -2.95; Si 0.00 3.04 0.00"}, "the highest saddle, in r²SCAN": {"on a hop in which": "the guest moves 2.68 Å", "guest's nearest atoms' distances, Å": {"Ru": [2.39, 2.39, 2.39, 2.39]}, "guest's Bader charge, e": 0.85, "guest's Bader volume, Å³": 15.6, "guest's moment, μB": 0.0, "relaxation volume, Å³": 9.3, "atoms around the guest (x y z from it, Å)": "Ru 1.68 0.00 -1.70; Ru 1.68 0.00 1.70; Ru -1.69 0.00 -1.69; Ru -1.69 0.00 1.69; Si 2.89 1.47 0.00; Si 2.89 -1.47 0.00; Si -2.91 1.47 0.00; Si -2.91 -1.47 0.00; Si -0.01 1.47 2.91; Si -0.01 1.47 -2.91; Si -0.01 -1.47 2.91; Si -0.01 -1.47 -2.91"}, "path": {"about": "Energies here are r²SCAN's with the quicker settings, over form A, which is the lowest with the final ones. These hops can be repeated without end, and each round advances the guest by 2.06 Å along [1 -1 0] on average.", "forms": {"A": {"energy, eV": 0.0, "form": "The guest is on a site of Si, 0.12 Å from its centre. Empty site: Si (2.8 Å from the guest)."}, "B": {"energy, eV": 0.28, "form": "The guest is on a site of Si, 0.01 Å from its centre. Empty site: Si (4.1 Å from the guest)."}}, "hops": [{"from": "A", "to": "B", "in which": "an atom of Si moves 2.73 Å", "top, eV": 1.85}, {"from": "B", "to": "A", "in which": "an atom of Si moves 2.73 Å", "top, eV": 1.85}, {"from": "A", "to": "A", "in which": "the guest moves 2.68 Å", "top, eV": 2.68}]}, "run_times": ["r²SCAN relaxation of the perfect supercell, in our DFT code (108 atoms): 90 s on 16 vCPUs (Intel Xeon).", "r²SCAN single points at the full cutoff, on the fine mesh with a search for lower electronic states, and on the coarse mesh, in our DFT code, 5 runs (107 to 108 atoms): 38 to 42 s each on one H100.", "single points in PBEsol, RPBE, optB86b-vdW, in our DFT code, 4 runs (107 to 108 atoms): 10 to 15 s each on one H100.", "relaxations of a reference crystal or molecule in each functional, in our DFT code, 8 runs (2 to 8 atoms): 6 to 54 s each on 8 vCPUs (AMD EPYC).", "a search for forms and paths with the learned potential PET-OMat-S 1.0, which only proposes structures (107 atoms): 378 s on 8 vCPUs (AMD EPYC).", "a stretch of the search for the lowest path, which is many r²SCAN relaxations and elastic bands, in our DFT code (107 atoms): 40 s on one H100.", "a search for single sites' forms with the learned potential PET-OMat-S 1.0, which only proposes structures, 2 runs (107 to 108 atoms): 66 to 144 s each on 4 vCPUs (AMD EPYC, Intel Xeon).", "r²SCAN relaxations of one site, in our DFT code, 2 runs (107 to 108 atoms): 50 to 81 s each on 8 vCPUs (AMD EPYC, AMD EPYC 9755)."]}